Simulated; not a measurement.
{"property": "capture of carriers at a defect's level", "host": "α-Al₂O₃", "formula": "Al2O3", "space_group": "R-3c", "defect": "C on a site of O next to Y on a site of Al", "symbol": "C_O–Y_Al", "level": "(+1/0)", "series": ["Capture at the levels of C_O–Y_Al in α-Al₂O₃", "Capture at the (+1/0) level of C_O in α-Al₂O₃, alone and with a neighbouring defect", "Capture at the (+1/0) level of Y_Al in α-Al₂O₃, alone and with a neighbouring defect"], "method": "Every value is calculated by DFT, and not measured, in our plane-wave PAW DFT code. Each is under its method's name: the screened hybrid HSE06; DD-r²SCAN, which is r²SCAN with a share of 1/ε∞ = 0.322 of unscreened exact exchange; the middle-range hybrid HISS; or plain r²SCAN, whose gap is too narrow. The cell has 190 sites, on r²SCAN's lattice, with one mean-value k-point and smooth cutoffs centred on 510 eV (HSE06 and HISS) and 540 eV (DD-r²SCAN and r²SCAN). Each charge's start came from a search of many sites, shapes and spins in r²SCAN and HSE06, on an earlier build. HSE06 relaxed those starts. To find two states that a downhill path joins, one charge's structure is then given the other charge and relaxed. Each method relaxed both states at those spins, and followed each along the line through the minima, with closed shells kept unpolarised. Lower electronic states were searched for at both minima's structures, and not at the other points. The points take a looser SCF tolerance than the default, which moved a test's energy by under 0.2 meV. Where the carrier leaves its orbital on the defect, the difference of the two curves is extended as a straight line. Levels have Kumagai and Oba's correction (Phys. Rev. B 89, 195205), and count from that method's own band edges. The ions beyond the cell are added, as a second vibration that a point charge displaces, to the relaxation energies, Huang–Rhys factors, light, barriers and cross-sections. Cross-sections follow Alkauskas, Yan and Van de Walle (Phys. Rev. B 90, 075202), on each method's anharmonic curves. All take HSE06's electron–phonon coupling with the bands within 26 meV of the edge, uncorrected for the cell's charge, and a point charge's Sommerfeld factor at HSE06's harmonic mean mass. That analysis is by our own code. There is no spin–orbit coupling, dispersion term, vibrational entropy or narrowing of the gap by vibrations.", "lab_check": {"result": "This kind missed most of the marks that were set before it was compared with measurements. Only its levels passed. The figures are HSE06's, mostly for Si, Ge and GaN, and no gate oxide or silicon nitride was checked.", "levels": "Passed in HSE06 and DD-r²SCAN, and missed in the other two. 55 of 57 were found, and missed by 0.13 eV on average (10% of the gap), and by up to 0.67. DD-r²SCAN's missed by 0.13, HISS's by 0.18 and r²SCAN's by 0.28. Differences within a host missed by 0.14 eV, which is 90% of their mean size, though those over 0.2 eV had the right sign in 93% of pairs. The only three in oxides (Ga₂O₃ and ZnO) were all about 0.4 eV too shallow (34 to 71% of their depth). HSE06's gaps of GaN and AlN are 8% too narrow, and the other hybrids' 5 to 16% too wide. Oxides' gaps may be further off.", "relaxation_energies": "Missed. 20 were too large by 0.17 eV on average (53% of the measured mean), as an offset and not a factor, and the other hybrids' were larger still. In GaN about 0.07 eV of that comes from how the measured ones are defined. Changes within a host were good to 28%, and those over 0.1 eV had the right sign in 96% of pairs. Ten phonon energies were 37% too low, largely as they leave out the ions beyond the cell.", "light": "Missed. All 16 energies were too low, by 0.45 eV on average (17%; DD-r²SCAN's missed by 12% and HISS's by 11%) and by up to 1.3 in ZnO, though changes over 0.2 eV within a host all had the right sign. Ten widths in GaN were within 11% on average, but their order was unreliable.", "cross_sections": "Missed badly. 30 of 44 got a value. The 16 that release under three times their relaxation energy were off by a median factor of 10, and by up to 10⁵. The other 14 were off by a median factor of about 6,000, and by up to 10¹⁰ or more, nearly all too low, as were all 7 at attractive centres.", "barriers": "Missed. The cross-sections' own had a value for only 11, which missed by 0.02 eV on average, or as much as their size. Of the 16 classical barriers on the curves, 8 were under 0.1 eV, and the rest were 0.12 to 2.3 eV. So a high barrier or a small cross-section here doesn't show that the real capture is slow."}, "known_error": "A random sample, of 69 levels of 25 defects, was repeated in HSE06 in a cell about twice as large, at one k-point. In gaps over 2 eV the levels moved by 0.3% of the gap on average, the relaxation energies by 1.5% of their mean and the barriers by 5% of theirs. In narrower gaps those were 1.3%, 7% and 27%, the last mostly in a few cases. Cross-sections typically moved under twofold, but at worst by over 10⁵ (in Ge). By the later, fuller set of those repeats, about one in nine distances between the minima, and one in seven Huang–Rhys factors, moved by 10% or more. Searching 26 crossings in all coordinates changed their barriers by about 20% of their mean, and lowered 5 by over 0.1 eV. In a small cell, VASP's HSE06 repeated 172 sums of the two relaxation energies to 0.3% of their mean in the wider gaps, and to 0.5% in the narrower. In one more it ended in another electronic state, and was 55% higher. A barrier that rests on an extended curve is rough. Searching 61 defects again, with three times the random moves, found a lower state at 7 of their 183 stable charges (4%).", "definitions": "Q is the mass-weighted distance along the straight line from the higher charge's minimum (x = 0) to the lower's (x = 1). A charge's relaxation energy is its energy at the other's structure above its own minimum. Its phonon energy is from the cell's curvature along Q about that minimum, and its Huang–Rhys factor counts the phonons in its relaxation. A barrier on the curves is the least classical energy at which the two states meet, with the carrier at its band's edge. Tunnelling or a crossing off the line can make a real activation energy far lower, and a repulsive centre's field adds to it. Marcus's is (released − λ)²/4λ, for the mean relaxation energy λ, where the two are within twofold. A capture is inverted if it releases more than the final charge's relaxation energy. Light's energies are vertical ones, between the level and that band's edge. They're given where they lie in the gap and both charges keep the carrier on the defect, and don't show that it glows. A width is at half height, for a Gaussian. It takes one vibration along the line for all those in the cell, and so is narrower than they would give wherever soft and stiff ones both take part. A cross-section is for direct capture by many phonons alone, into one final structure, and is the coefficient over √(3kT/m), with the density-of-states mass. It leaves out capture through excited or hydrogen-like states, other vibrations, Auger capture and light, so a real one can be far larger. The carrier is taken to be in its band, though many oxides trap holes by themselves. A host's atom between the sites, with an empty site beside it, has sometimes just swung aside by about 1 Å, with its bonds whole. A small v is a vacancy.", "notes_with_values_in_HSE06_unless_they_name_another_method": ["Some of these results are doubtful; see the notes after them."], "band_gap_eV": {"HSE06": 8.11, "DD-r²SCAN": 10.15, "HISS": 9.45, "r²SCAN": 7.15}, "level_above_valence_band_eV": {"HSE06": 3.12, "DD-r²SCAN": 3.98, "HISS": 3.64, "r²SCAN": 2.17}, "distance_between_the_minima_u½Å": {"HSE06": 3.93, "DD-r²SCAN": 3.93, "HISS": 3.97, "r²SCAN": 3.8}, "longest_move_of_an_atom_Å": {"HSE06": 0.67, "DD-r²SCAN": 0.67, "HISS": 0.68, "r²SCAN": 0.64}, "part_of_each_relaxation_energy_from_ions_beyond_the_cell_eV": 0.39, "states": [{"charge": 1, "net_spin_μB": 1, "structure_in_HSE06": "One C lies 0.61 Å from a 4-fold site of O, with 1 O at 1.53 Å, 3 Al at 1.99 to 2.10 Å and 1 Y at 2.49 Å. One Y lies on a 6-fold site of Al, with 6 O at 2.06 to 3.06 Å and 1 C at 2.49 Å. Those two atoms are 2.49 Å apart. Of the host's other atoms, these have drawn apart: O–Al from 1.97 to 2.78 Å.", "relaxation_energy_eV": {"HSE06": 1.97, "DD-r²SCAN": 2.0, "HISS": 2.12, "r²SCAN": 1.61}, "phonon_energy_meV": {"HSE06": 77, "DD-r²SCAN": 79, "HISS": 82, "r²SCAN": 68}, "Huang_Rhys_factor": {"HSE06": 24.0, "DD-r²SCAN": 24.0, "HISS": 25.0, "r²SCAN": 22.0}}, {"charge": 0, "net_spin_μB": 2, "structure_in_HSE06": "One C lies on a 4-fold site of O, with 3 Al at 1.93 to 2.10 Å and 1 Y at 2.35 Å. One Y lies 0.32 Å from a 6-fold site of Al, with 5 O at 2.06 to 2.34 Å and 1 C at 2.35 Å. Those two atoms are 2.35 Å apart.", "relaxation_energy_eV": {"HSE06": 4.7, "DD-r²SCAN": 5.12, "HISS": 5.2, "r²SCAN": 4.55}, "phonon_energy_meV": {"HSE06": 53, "DD-r²SCAN": 55, "HISS": 55, "r²SCAN": 53}, "Huang_Rhys_factor": {"HSE06": 84.0, "DD-r²SCAN": 90.0, "HISS": 91.0, "r²SCAN": 82.0}}], "electron_capture": {"reaction": "C_O–Y_Al(+1) + e⁻ → C_O–Y_Al(0)", "centre": "attractive", "energy_released_eV": {"HSE06": 5.0, "DD-r²SCAN": 6.17, "HISS": 5.8, "r²SCAN": 4.98}, "barrier_rests_on_an_extended_curve_in": "HSE06, DD-r²SCAN, HISS and r²SCAN", "barrier_on_the_curves_eV": {"HSE06": 0.0, "DD-r²SCAN": "0.1 to 0.2, by where the extension begins", "HISS": 0.01, "r²SCAN": 0.02}, "emitted_light_eV": {"HSE06": 0.3, "DD-r²SCAN": 1.05, "HISS": 0.61, "r²SCAN": 0.43}, "absorbed_light_that_frees_the_carrier_eV": {"HSE06": 6.97, "DD-r²SCAN": 8.17, "HISS": 7.92, "r²SCAN": 6.58}, "direct_multiphonon_cross_section_at_300_K_cm²": {"HSE06": 1.5e-14, "HISS": 1.1e-14, "r²SCAN": 9.7e-15}, "its_range_among_the_hybrids_in_decades": 0.1, "in_HSE06": {"coupling_eV_per_u½Å": 0.013, "coupling_taken_at": "C_O–Y_Al(0)", "Sommerfeld_factor_at_300_K": 10.0, "coefficient_at_300_K_cm³_per_s": 2.9e-07, "cross_section_cm²": {"150 K": 3.2e-14, "450 K": 9.6e-15}, "its_activation_energy_near_300_K_eV": -0.03}}, "hole_capture": {"reaction": "C_O–Y_Al(0) + h⁺ → C_O–Y_Al(+1)", "centre": "neutral", "energy_released_eV": {"HSE06": 3.12, "DD-r²SCAN": 3.98, "HISS": 3.64, "r²SCAN": 2.17}, "barrier_on_the_curves_eV": {"HSE06": "not found, as the level stops moving", "DD-r²SCAN": "not found, as the level stops moving", "HISS": "not found, as the level stops moving"}, "emitted_light_eV": {"HSE06": 1.15, "DD-r²SCAN": 1.98, "HISS": 1.53, "r²SCAN": 0.57}, "absorbed_light_that_frees_the_carrier_eV": {"HSE06": 7.82, "DD-r²SCAN": 9.1, "HISS": 8.84, "r²SCAN": 6.72}, "doubts_on_the_cross_section": "In r²SCAN the curves cross close to the minimum at which the coupling was taken, where a coupling that is linear in the move vanishes, so the cross-section may be off tenfold or more, mostly by being too small.", "direct_multiphonon_cross_section_at_300_K_cm²": {"r²SCAN": 3.8e-18}, "in_HSE06": {"coupling_eV_per_u½Å": 0.015, "coupling_taken_at": "C_O–Y_Al(0)", "Sommerfeld_factor_at_300_K": 1.0}}, "agreement_between_methods": {"the_level_lies": {"in the gap's lower half": "HSE06, DD-r²SCAN, HISS and r²SCAN"}, "the_electron's_capture_is": {"inverted": "HSE06, DD-r²SCAN, HISS and r²SCAN"}, "the_hole's_capture_is": {"inverted": "HSE06, DD-r²SCAN, HISS and r²SCAN"}, "range_of_λ_among_the_hybrids_as_percent_of_its_mean": 9}, "atoms_in_HSE06": {"orbital_that_takes_the_carrier": "By Löwdin's projections at x = 0.5 and one k-point, which can make like atoms differ, it has 62% on C1 (mostly p) and 17% on O1 (mostly p), and 1% on the half of the atoms that is furthest from the defect.", "bonds_and_near_distances_that_change_most_Å_from_+1_to_0": ["O1–C1 1.530 → 2.657", "O1–Al4 2.776 → 1.971", "C1–Y1 2.495 → 2.347", "Al3–C1 2.096 → 1.955", "O9–Y1 3.239 → 3.107", "O8–Y1 3.207 → 3.081"], "columns": "atom | place at x = 0, in Å from the defect's middle | move to x = 1, in Å | moments at x = 0 and 1, in μB | Bader charges likewise", "nearest_atoms": ["C1 | -0.21 0.74 -0.98 | -0.31 -0.09 0.36 | 0.56 1.19 | -1.07 -1.60", "Y1 | 0.21 -0.74 0.98 | 0.01 -0.04 0.11 | 0.07 0.14 | 2.19 2.17", "O1 | 0.70 0.69 -2.21 | 0.40 -0.15 -0.51 | 0.05 0.05 | -1.43 -1.71", "Al1 | 0.30 2.14 0.32 | -0.01 -0.04 0.03 | 0.03 0.07 | 2.56 2.56", "Al2 | 0.04 -1.05 -1.91 | 0.10 0.18 -0.01 | 0.04 0.10 | 2.57 2.57", "O2 | 1.12 0.97 1.69 | -0.01 0.01 0.02 | 0.00 0.00 | -1.65 -1.66", "O3 | -1.75 -0.93 1.63 | -0.03 0.01 0.00 | 0.00 0.01 | -1.65 -1.65", "O4 | 1.25 -2.41 1.66 | 0.03 -0.06 -0.01 | 0.01 0.01 | -1.64 -1.65", "Al3 | -2.24 0.55 -1.48 | -0.04 -0.03 0.01 | 0.05 0.10 | 2.56 2.56", "O5 | 1.73 -0.91 -0.63 | -0.03 0.05 0.01 | 0.04 0.05 | -1.64 -1.66", "O6 | -0.63 -2.18 -0.63 | 0.02 0.06 0.00 | 0.01 0.03 | -1.69 -1.68", "O7 | -1.54 1.86 -2.77 | 0.05 -0.03 0.01 | 0.06 0.05 | -1.70 -1.71", "O8 | 1.84 -0.70 3.75 | -0.01 -0.01 -0.03 | 0.00 0.00 | -1.72 -1.72", "O9 | -0.53 -2.28 3.73 | 0.00 0.00 -0.03 | 0.00 0.00 | -1.72 -1.72", "Al4 | 2.70 0.55 -4.13 | -0.13 0.00 0.10 | 0.00 0.00 | 2.58 2.59"]}, "curves_in_HSE06": {"columns": "x | Q in u½Å | the cell's energy in eV above its own minimum, of C_O–Y_Al(+1) | of C_O–Y_Al(0). Brackets mark a point that the curve leaves out, as one charge's electrons are changing their state there or before it, and a dash one that wasn't obtained.", "points": ["-0.35 | -1.36 | 2.685 | –", "-0.28 | -1.10 | 1.460 | –", "-0.20 | -0.80 | 0.616 | –", "-0.17 | -0.66 | 0.383 | (5.253)", "0.00 | 0.00 | 0.000 | (4.303)", "0.17 | 0.66 | 0.169 | 3.124", "0.33 | 1.31 | 0.481 | 1.981", "0.50 | 1.97 | 0.795 | 1.109", "0.67 | 2.62 | 1.069 | 0.502", "0.83 | 3.28 | 1.314 | 0.131", "1.00 | 3.93 | 1.576 | 0.000", "1.17 | 4.62 | 1.997 | 0.172", "1.32 | 5.19 | 2.600 | 0.644", "1.45 | 5.71 | 3.495 | 1.457", "1.57 | 6.18 | 4.759 | 2.671"]}, "host_crystal": {"primitive_cell_Å": ["-4.7596 0.0000 0.0000", "2.3798 -4.1219 0.0000", "-2.3798 1.3740 4.3321"], "supercell_matrix": [[-2, -3, -1], [0, 2, -1], [3, 0, -1]], "nearest_image_Å": 12.7, "means_over_directions_in_r²SCAN": {"optical_permittivity": 3.1, "static_permittivity": 10.1, "mean_longitudinal_optical_phonon_meV": 108}, "masses_of_one_band_and_valley_in_HSE06": {"electron": {"density_of_states": 0.38, "harmonic_mean": 0.38}, "hole": {"density_of_states": 2.1, "harmonic_mean": 0.9}}}, "notes_on_the_results": {"notes_with_values_in_HSE06_unless_they_name_another_method": ["The search for starts, in HSE06 or r²SCAN, met a state well under its own lowest C_O–Y_Al(+1), at this charge or another, in which the host had rearranged further or another defect had formed. That state wasn't taken as a start.", "At the other charge's structure C_O–Y_Al(0) has a lower electronic state than the one whose values are given: by 2.82 eV in HSE06 (net spin 0 μB), 3.06 eV in HISS (net spin 0 μB) and 2.49 eV in r²SCAN (net spin 0 μB).", "In HSE06, DD-r²SCAN and HISS the level stops moving along the line before it reaches the valence band. An excited state, which an extended curve may follow, or other motions could still take it there, so this doesn't show that holes are captured slowly.", "In HSE06, DD-r²SCAN and HISS the carrier changes its orbital on the defect between the minima. The curves keep to one orbital, so barriers beyond that change are less sure.", "In HSE06, DD-r²SCAN, HISS and r²SCAN an atom moves by over 0.6 Å, so one straight vibration describes the change only roughly."]}, "run_times": ["HSE06 relaxation and search for lower electronic states in our DFT code, 3 runs (190 atoms): 22 to 33 s each on one H100.", "HSE06 in our DFT code: both charges' relaxations, the points of both curves, and the searches for lower electronic states (190 atoms): 239 s on one H100.", "HSE06 relaxation of the perfect supercell, and band edges in the primitive cell, in our DFT code (190 atoms): 22 s on one H200.", "HSE06 electron–phonon couplings with the band edges in our DFT code (190 atoms): 139 s on one H100.", "DD-r²SCAN in our DFT code: both charges' relaxations, the points of both curves, and the searches for lower electronic states (190 atoms): 380 s on one H100.", "DD-r²SCAN relaxation of the perfect supercell, and band edges in the primitive cell, in our DFT code (190 atoms): 14 s on one H200.", "HISS in our DFT code: both charges' relaxations, the points of both curves, and the searches for lower electronic states (190 atoms): 318 s on one H100.", "HISS relaxation of the perfect supercell, and band edges in the primitive cell, in our DFT code (190 atoms): 28 s on one H200.", "r²SCAN in our DFT code: both charges' relaxations, the points of both curves, and the searches for lower electronic states (190 atoms): 1,087 s on 32 vCPUs (Intel Xeon 6975P-C).", "r²SCAN relaxation of the perfect supercell, and band edges in the primitive cell, in our DFT code (190 atoms): 12 s on 32 vCPUs (AMD EPYC)."]}